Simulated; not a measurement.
{"material": "amorphous SiO₂/largely crystalline HfO₂ with an oxide layer of 50% Ge and 50% Pm", "family": "dipole layers between amorphous silica and largely crystalline hafnia", "design": {"dopant": "Pm", "codopant": "Ge", "share": 50}, "added_cations_1e14_per_cm2": {"Ge": 3.63, "Pm": 3.63}, "method": "Learned potentials made this structure. NEP89 quenched the two films, and PET-MAD relaxed them, and then, with every mass set to 25 u, melted the middle of the stack at 5000 K, held it at 3200 K for 4.5 ps, cooled it to 1400 K in 9 ps and then to 100 K, and relaxed it. r²SCAN in our DFT code at 500 eV (PAW, Γ point, dipole correction) then relaxed it for up to 12 steps, towards 0.12 eV/Å. Atoms tagged 0 stayed where the potentials put them, and those tagged 2 moved as one body. The undoped stacks' and crystalline oxides' values were calculated beforehand in our DFT code, with the same PAW files. A threshold shift is the vacuum step of a blank, which is the same stack with a layer of HfO₂, less this stack's. The learned potential is poor for open 4f shells, so it melted La in place of Pm, and only the DFT relaxation tells the two apart. There Pm is trivalent, with its 4f electrons held in the core, so their levels are left out of the gap.", "check_against_measurements": "This method missed its check: for six elements, differences between mean shifts were 0.32 V off, where 0.25 was allowed and predicting no change gives 0.44. That supports a large change's direction, and not its size. The other quantities are unchecked. No measured shift was compared for Ge. No measured shift was compared for Pm.", "limits": "There is no silicon channel, gate metal or fixed charge, and the layer was put at the interface by hand. The potentials have no explicit long-range electrostatics. PET-MAD's energies favour large dipoles more than r²SCAN's do, so it probably exaggerates differences between layers. The slab's free faces can set its gap. The melt's height is fixed by an assumed volume for each oxide, which the added thickness mostly repeats.", "note": "This is one small glass. Its step scatters from glass to glass by 0.6 to 1.2 V, depending on the layer, so only the mean of many is a prediction. A state's shares are as our DFT code divides it among the atoms, and another division would give other shares.", "caution": "Some of these results are doubtful; see the notes after them.", "zero_of_the_shifts": "The blank only adds HfO₂ to HfO₂, which should shift nothing, yet its vacuum step lies 0.26 ± 0.05 V from that of the stack with no layer, for an unknown cause. So the zero of these shifts is unsure by about that much, and those from the blank were mostly more negative than the measured ones. This layer's mean shift is negative from the blank and positive from the stack with no layer, so the calculation doesn't show which way it moves a threshold.", "threshold_shift_of_all_cells_V": {"mean": -0.233, "standard_error": 0.072, "cells": 126, "mean_from_the_stack_with_no_layer": 0.036}, "r2SCAN": {"vacuum_step_hafnia_less_silica_eV": -1.595, "slab_gap_eV": 3.286, "highest_filled_state_shares": {"O": 0.96, "Si": 0.04, "Hf": 0.0, "Ge": 0.0, "Pm": 0.0}, "lowest_empty_state_shares": {"O": 0.47, "Si": 0.0, "Hf": 0.48, "Ge": 0.02, "Pm": 0.03}, "threshold_shift_V": -0.045, "largest_force_left_eV_per_angstrom": 0.055, "dopants": {"Ge": {"effective_coordination_number": 3.91, "oxygen_bond_angstrom": 1.755, "share_of_its_oxygens_on_Si": 0.33, "share_of_its_oxygens_on_Hf": 0.47}, "Pm": {"effective_coordination_number": 5.49, "oxygen_bond_angstrom": 2.37, "share_of_its_oxygens_on_Si": 0.53, "share_of_its_oxygens_on_Hf": 0.42}}, "Si_O_Si_bridges": 43, "oxygens_on_one_Si": 11, "O_O_bonds": 0}, "HSE06_on_that_structure": {"vacuum_step_hafnia_less_silica_eV": -1.689, "slab_gap_eV": 4.473}, "structure_from_the_learned_potentials": {"cell_angstrom": [10.5, 10.5, 29.0], "elements": "O O Si O Si O Si O O O O Si O Si O O Si O O O O O O Si O O O O Si O O O Si Si Si O O Si O O Si O Si O O Si Si O O Si O Si Si O Si Si O O O O O O O O O O O Si O O Si Si O O Hf Hf O O O Hf Hf O O O O Hf Hf O Hf O Hf Hf O O O O O O O Hf Hf O O O O O O O O O Hf Hf O O O Hf Hf O O Hf O Hf O O O O Hf O Hf Hf O Hf Hf O O O O O Hf O Hf O O O O O Ge O Pm O O Pm Ge O O O O Ge Ge O O O O Pm Pm O", "tags": "0000110011101101010100000011000010000101101100111010111101000110010010101112212211121221222121112122111121111221121212222122211122211222121212211111111111111111111111", "positions_angstrom": [[2.664, 7.051, 7.341], [5.564, 3.476, 7.813], [6.219, 0.589, 6.842], [2.446, 10.055, 8.752], [1.501, 2.301, 11.497], [8.053, 2.357, 10.252], [6.163, 3.412, 6.312], [1.375, 8.033, 5.308], [5.4, 3.196, 12.554], [6.67, 6.734, 9.914], [9.118, 0.517, 12.203], [8.824, 4.387, 7.13], [4.462, 3.704, 10.264], [4.702, 2.351, 11.238], [7.292, 1.156, 7.955], [10.181, 8.717, 11.833], [5.41, 6.345, 5.819], [4.049, 7.07, 9.7], [6.736, 7.254, 5.509], [10.39, 10.22, 9.759], [0.376, 8.959, 7.56], [8.032, 5.595, 7.81], [9.531, 3.603, 8.37], [0.558, 3.048, 8.392], [3.46, 4.846, 8.391], [6.916, 9.828, 6.108], [7.701, 4.906, 12.29], [7.088, 10.338, 10.399], [0.179, 8.973, 5.961], [4.008, 6.889, 5.124], [3.392, 2.081, 8.413], [5.607, 4.732, 5.495], [2.496, 9.398, 15.566], [7.649, 8.38, 6.3], [3.836, 6.4, 8.268], [9.908, 4.815, 5.99], [5.872, 1.86, 5.846], [10.308, 10.288, 11.386], [5.21, 6.528, 7.417], [1.129, 7.932, 9.876], [8.127, 0.14, 13.419], [7.77, 8.082, 7.91], [5.304, 7.132, 10.723], [0.211, 6.118, 11.876], [9.162, 8.438, 5.662], [3.307, 0.58, 7.79], [7.921, 6.834, 8.901], [6.918, 9.68, 12.957], [2.012, 8.978, 17.092], [0.934, 4.253, 5.884], [7.566, 1.508, 14.078], [4.21, 3.451, 8.676], [7.059, 1.299, 9.604], [5.095, 0.776, 12.135], [1.011, 9.303, 8.984], [6.033, 10.026, 11.61], [0.987, 2.714, 5.262], [3.09, 2.22, 11.659], [1.383, 4.032, 7.413], [1.86, 5.415, 5.251], [4.829, 0.07, 7.538], [0.985, 2.883, 9.95], [5.498, 1.652, 9.923], [2.594, 0.757, 6.335], [7.766, 3.491, 6.33], [5.114, 6.115, 11.965], [0.278, 0.039, 5.455], [2.464, 6.873, 5.721], [5.267, 8.655, 11.259], [0.528, 1.597, 7.644], [10.475, 7.37, 10.918], [1.073, 1.298, 6.114], [4.732, 8.632, 18.031], [8.695, 4.446, 15.157], [9.161, 5.133, 19.707], [2.487, 8.673, 23.455], [1.017, 8.676, 22.061], [5.9, 5.144, 14.468], [8.988, 8.684, 21.854], [2.489, 1.671, 23.454], [8.725, 8.467, 19.752], [7.714, 10.432, 20.054], [7.199, 5.221, 17.414], [1.342, 10.424, 23.875], [10.21, 5.402, 18.074], [2.488, 5.169, 23.452], [10.405, 3.422, 22.339], [4.924, 3.384, 20.206], [7.742, 5.175, 23.439], [3.786, 6.922, 23.825], [5.151, 6.924, 22.349], [3.428, 1.803, 19.679], [3.785, 10.422, 23.83], [4.928, 6.98, 20.176], [3.626, 3.066, 15.536], [2.456, 10.237, 19.743], [8.988, 1.674, 21.857], [4.971, 10.29, 20.155], [1.02, 5.172, 22.056], [5.149, 10.423, 22.352], [3.516, 5.165, 19.774], [9.989, 7.626, 16.064], [2.456, 3.552, 19.64], [4.858, 5.119, 18.281], [3.734, 8.677, 21.869], [7.662, 1.526, 18.07], [10.098, 6.893, 20.329], [10.448, 0.211, 16.595], [7.262, 8.679, 18.322], [6.264, 8.675, 22.056], [5.152, 3.423, 22.348], [0.845, 6.89, 17.536], [7.631, 3.608, 19.589], [6.266, 1.672, 22.062], [2.901, 0.472, 15.411], [10.407, 6.924, 22.338], [3.609, 8.581, 19.733], [9.039, 6.927, 23.807], [6.596, 10.422, 23.874], [7.741, 8.675, 23.44], [8.992, 5.176, 21.854], [6.189, 6.835, 18.313], [1.341, 3.424, 23.876], [9.037, 10.426, 23.817], [3.738, 1.67, 21.868], [10.247, 0.37, 19.964], [0.909, 10.308, 18.43], [10.068, 3.329, 20.229], [7.743, 1.672, 23.445], [10.403, 10.426, 22.342], [3.786, 3.419, 23.824], [6.29, 10.467, 18.564], [8.718, 1.765, 19.854], [6.266, 5.175, 22.054], [6.596, 3.427, 23.87], [1.344, 6.921, 23.87], [6.516, 3.104, 16.238], [9.036, 3.425, 23.81], [2.096, 2.157, 16.146], [3.738, 5.17, 21.868], [6.089, 3.43, 18.335], [1.02, 1.675, 22.06], [6.598, 6.926, 23.868], [10.279, 8.621, 18.503], [1.079, 0.735, 11.728], [1.999, 1.57, 18.052], [6.05, 4.854, 12.725], [4.923, 1.696, 18.286], [9.282, 4.096, 11.025], [6.132, 7.26, 16.287], [1.224, 9.148, 14.586], [8.841, 2.084, 15.908], [10.225, 9.239, 15.536], [2.451, 6.893, 19.142], [8.902, 9.92, 14.647], [0.468, 2.954, 15.432], [5.917, 10.314, 16.335], [5.236, 8.712, 16.228], [7.071, 4.758, 15.694], [9.24, 6.836, 9.877], [3.847, 8.586, 15.176], [0.649, 3.301, 12.434], [7.693, 6.634, 19.65], [0.355, 5.147, 14.39], [5.145, 1.669, 14.617], [1.612, 5.929, 16.041]]}, "structure_after_r2SCAN": {"cell_angstrom": [10.5, 10.5, 29.0], "elements": "O O Si O Si O Si O O O O Si O Si O O Si O O O O O O Si O O O O Si O O O Si Si Si O O Si O O Si O Si O O Si Si O O Si O Si Si O Si Si O O O O O O O O O O O Si O O Si Si O O Hf Hf O O O Hf Hf O O O O Hf Hf O Hf O Hf Hf O O O O O O O Hf Hf O O O O O O O O O Hf Hf O O O Hf Hf O O Hf O Hf O O O O Hf O Hf Hf O Hf Hf O O O O O Hf O Hf O O O O O Ge O Pm O O Pm Ge O O O O Ge Ge O O O O Pm Pm O", "tags": "0000110011101101010100000011000010000101101100111010111101000110010010101112212211121221222121112122111121111221121212222122211122211222121212211111111111111111111111", "positions_angstrom": [[2.664, 7.051, 7.341], [5.564, 3.476, 7.813], [6.219, 0.589, 6.842], [2.446, 10.055, 8.752], [1.536, 2.235, 11.449], [8.088, 2.309, 10.238], [6.163, 3.412, 6.312], [1.375, 8.033, 5.308], [5.451, 3.199, 12.509], [6.648, 6.804, 9.892], [9.156, 0.476, 11.976], [8.824, 4.387, 7.13], [4.467, 3.694, 10.261], [4.733, 2.339, 11.229], [7.292, 1.156, 7.955], [10.246, 8.646, 11.799], [5.41, 6.345, 5.819], [4.031, 7.129, 9.673], [6.736, 7.254, 5.509], [10.43, 10.162, 9.708], [0.376, 8.959, 7.56], [8.032, 5.595, 7.81], [9.531, 3.603, 8.37], [0.558, 3.048, 8.392], [3.46, 4.846, 8.391], [6.916, 9.828, 6.108], [7.671, 4.931, 11.906], [7.069, 10.3, 10.365], [0.179, 8.973, 5.961], [4.008, 6.889, 5.124], [3.392, 2.081, 8.413], [5.607, 4.732, 5.495], [2.92, 9.457, 15.137], [7.649, 8.38, 6.3], [3.836, 6.4, 8.268], [9.908, 4.815, 5.99], [5.872, 1.86, 5.846], [10.391, 10.21, 11.315], [5.21, 6.528, 7.417], [1.164, 7.866, 9.833], [8.26, 0.168, 13.264], [7.77, 8.082, 7.91], [5.282, 7.17, 10.699], [0.26, 6.018, 11.783], [9.162, 8.438, 5.662], [3.307, 0.58, 7.79], [7.914, 6.833, 8.898], [7.034, 9.668, 12.939], [2.466, 9.014, 16.668], [0.934, 4.253, 5.884], [7.752, 1.583, 13.825], [4.21, 3.451, 8.676], [7.074, 1.273, 9.597], [5.179, 0.78, 12.163], [1.052, 9.247, 8.96], [6.074, 10.007, 11.626], [0.987, 2.714, 5.262], [3.12, 2.191, 11.648], [1.383, 4.032, 7.413], [1.86, 5.415, 5.251], [4.829, 0.07, 7.538], [1.001, 2.852, 9.933], [5.518, 1.649, 9.92], [2.594, 0.757, 6.335], [7.766, 3.491, 6.33], [5.046, 6.1, 11.886], [0.278, 0.039, 5.455], [2.464, 6.873, 5.721], [5.258, 8.661, 11.319], [0.528, 1.597, 7.644], [10.501, 7.301, 10.863], [1.073, 1.298, 6.114], [5.198, 8.643, 17.573], [9.018, 4.412, 14.661], [9.631, 5.156, 19.245], [2.982, 8.688, 23.0], [1.511, 8.691, 21.607], [6.154, 5.222, 14.252], [9.482, 8.699, 21.4], [2.984, 1.686, 23.0], [9.202, 8.486, 19.314], [8.184, 10.476, 19.628], [7.671, 5.269, 16.993], [1.836, 10.439, 23.421], [10.651, 5.438, 17.606], [2.983, 5.184, 22.998], [10.9, 3.437, 21.885], [5.412, 3.416, 19.77], [8.236, 5.189, 22.984], [4.281, 6.936, 23.37], [5.646, 6.938, 21.894], [3.929, 1.804, 19.248], [4.28, 10.437, 23.375], [5.412, 7.006, 19.73], [3.932, 3.133, 15.349], [2.942, 10.231, 19.344], [9.483, 1.688, 21.402], [5.463, 10.301, 19.701], [1.514, 5.186, 21.602], [5.644, 10.438, 21.897], [3.973, 5.199, 19.325], [10.375, 7.742, 15.688], [2.959, 3.565, 19.229], [5.326, 5.163, 17.849], [4.228, 8.692, 21.414], [8.24, 1.494, 17.581], [10.579, 6.903, 19.875], [10.949, 0.336, 16.225], [7.749, 8.714, 17.884], [6.758, 8.689, 21.601], [5.647, 3.437, 21.894], [1.295, 6.931, 17.068], [8.121, 3.603, 19.134], [6.76, 1.686, 21.608], [3.339, 0.531, 15.043], [10.901, 6.938, 21.883], [4.098, 8.591, 19.28], [9.533, 6.941, 23.352], [7.09, 10.436, 23.419], [8.235, 8.689, 22.986], [9.486, 5.19, 21.399], [6.668, 6.889, 17.858], [1.836, 3.438, 23.421], [9.531, 10.441, 23.363], [4.232, 1.685, 21.414], [10.741, 0.354, 19.584], [1.399, 10.319, 18.043], [10.559, 3.352, 19.768], [8.238, 1.687, 22.99], [10.898, 10.441, 21.887], [4.28, 3.434, 23.37], [6.795, 10.5, 18.115], [9.235, 1.778, 19.392], [6.76, 5.189, 21.6], [7.091, 3.442, 23.415], [1.838, 6.935, 23.416], [6.922, 3.122, 15.882], [9.531, 3.44, 23.356], [2.406, 2.167, 15.814], [4.232, 5.184, 21.414], [6.536, 3.497, 17.94], [1.514, 1.689, 21.605], [7.092, 6.94, 23.414], [10.75, 8.659, 18.085], [1.151, 0.663, 11.685], [2.477, 1.58, 17.707], [6.091, 4.865, 12.525], [5.441, 1.719, 17.872], [9.332, 3.977, 10.967], [6.618, 7.336, 15.838], [1.605, 9.275, 14.194], [9.2, 2.094, 15.505], [10.628, 9.355, 15.183], [2.927, 6.914, 18.683], [9.23, 10.144, 14.468], [0.772, 3.044, 15.203], [6.321, 10.362, 15.914], [5.667, 8.749, 15.764], [7.446, 4.768, 15.3], [9.247, 6.816, 9.852], [4.263, 8.637, 14.726], [0.651, 3.226, 12.371], [8.165, 6.661, 19.206], [0.653, 5.082, 14.053], [5.454, 1.721, 14.48], [1.992, 6.031, 15.544]]}, "notes_on_the_results": {"known_limit": "Where our DFT code holds a lanthanide's 4f shell in the core, it uses pslibrary's PAW files with an added f projector. That projector was set by agreement with VASP, so a repeat in VASP isn't wholly independent. "}, "run_times": ["melt and quench of 2 cells with the learned potential PET-MAD, 64 runs (166 atoms): 2,229 to 7,440 s each on 4 vCPUs (AMD EPYC, Intel Xeon).", "r²SCAN relaxation in our DFT code, 127 runs (166 atoms): 146 to 2,264 s each on 16 vCPUs (AMD EPYC, Intel Xeon).", "HSE06 single point in our DFT code, 4 runs (166 atoms): 524 to 1,050 s each on 16 vCPUs (AMD EPYC, Intel Xeon)."]}